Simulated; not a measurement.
{"guest": "N", "face": "Al(111)", "about": "N on the face and between the atoms under it. That bears on whether it gathers at the face of a growing film of Al, or is buried in it.", "coverage": "1 N atom in the cell, or 2.0 on each nm²", "method": "Plane-wave PAW DFT in VASP 6.6.1, with its usual datasets at 450 eV. rev-vdW-DF2 made the structures, from the proposals of the learned potential PET-MAD. RPBE, BEEF-vdW and r²SCAN+rVV10 are single points on those, with all lengths scaled to each one's own lattice. The face is an ideal one, in a small cell with no other defect, and energies are electronic unless they say otherwise. The slab is Al42, 11.7 Å thick with its lowest 14 atoms held, in a cell of 0.49 nm² by 25.2 Å. Its k-mesh is 3×3 for structures and 7×7 for energies, which are extrapolated from a Gaussian smearing of 0.2 eV, and have a dipole correction. The slab's runs have no spin, and each state was tested for a magnet from one start in rev-vdW-DF2. Against rev-vdW-DF2's, lengths are +0.6% in RPBE, -0.4% in BEEF-vdW, -1.3% in r²SCAN+rVV10. A depth is measured from the surface that a ball of radius 4 Å traces as it rolls over the film's nuclei. An atom is on the face where that is negative, shallow down to 2.15 Å, and deep from there to 4.3 Å.", "search": "PET-MAD relaxed 80 starts of the atom, on the face and under it, and found 10 minima that leave the other atoms on their sites. DFT relaxed the lowest few of each zone, and also started in up to three shallow holes where PET-MAD has no minimum. A zone's state is the lowest that ended there. Any structure in which whole planes of the film had slid was set aside, even if lower, since these values are for the unfaulted film. PET-MAD then tried 15 bands between near minima, and 48 pushes of the atom. A top is the highest saddle that DFT converged on the lowest route that was found between two states, and was followed down on both sides. A route may begin at any site on the face whose depth is less than −0.8 Å, since moves along the face are taken to be easier. A lower state or route may exist, and a hop this near the face needn't have the bulk's barrier.", "known_errors": ["Our check against measurements, mostly quoted ones, had only lone atoms in pure metals, with no halogen and only two on a lattice site. It added the interstitials' zero-point energies. For the deepest H's energy against the enthalpy of solution in the bulk, in 14 cases (H), rev-vdW-DF2 was off by a mean 0.11 eV (24% of their mean size), and by 21% in the changes between them, which met our mark. The first figure is 42% in RPBE, 52% in BEEF-vdW and 23% in r²SCAN+rVV10. For the face's state against the deepest, beside the enthalpy of segregation, in 15 cases (C, S, Si and H), rev-vdW-DF2 was off by a mean 0.29 eV (23% of their mean size), and by 56% in the changes between them, which missed our mark. The first figure is 25% in RPBE, 25% in BEEF-vdW and 30% in r²SCAN+rVV10. Those on a lattice site were off by 0.70 eV (50%) and 0.75 eV (79%), against measurements that we had marked beforehand as weak.", "For the barriers against measured ones, most of which are of diffusion in the bulk and were set beside the inner hop's, in 15 cases (C, H, N and O), rev-vdW-DF2 was off by a mean 0.24 eV (18% of their mean size), and by 34% in the changes between them, which missed our mark. The first figure is 17% in RPBE, 19% in BEEF-vdW and 19% in r²SCAN+rVV10.", "In random samples, the differences between a case's states and tops moved by a mean 0.01 eV (1% of their mean size) and at most 0.10 eV, in 174 cases, with two more k-points each way in rev-vdW-DF2. Lone atoms' formation energies then moved by a mean 0.01 eV (1% of their mean size) and at most 0.14 eV, in 171 cases. The Bader charges' grid wasn't tested.", "Our DFT code, a second code with its own datasets, differed on the energies between states and tops by a mean 0.02 eV (1% of their mean size) and at most 0.14 eV, in 122 cases, and in r²SCAN+rVV10 by a mean 0.02 eV (1% of their mean size) and at most 0.15 eV, in 122 cases. It didn't repeat the formation energies.", "On lattice sites, a larger slab moved those differences in rev-vdW-DF2 by a mean 0.11 eV (13% of their mean size) and at most 0.53 eV, in 18 cases, and the formation energies by a mean 0.09 eV (5% of their mean size) and at most 0.59 eV, in 20 cases.", "Between the atoms, a larger slab moved those differences in rev-vdW-DF2 by a mean 0.08 eV (4% of their mean size) and at most 0.37 eV, in 9 cases, and the formation energies by a mean 0.05 eV (4% of their mean size) and at most 0.20 eV, in 9 cases.", "With three times the starts, on the same potential, 1 of 119 states and 1 of 15 tops were new or over 0.05 eV lower."], "states": {"on the face": {"formation_energy_eV": {"from": "NH3 less 3/2 H2, in the gas", "rev-vdW-DF2": -0.47, "RPBE": 0.11, "BEEF-vdW": -0.21, "r²SCAN+rVV10": -0.27, "range": "0.58 eV, 219% of their mean size", "signs": "differ"}, "in_rev-vdW-DF2": {"depth_Å": -0.25, "height_over_the_clean_face's_outermost_atoms_Å": -0.24, "nearest_neighbours_Å": {"Al": [1.87, 1.87, 1.87, 2.02]}, "bader_charge_e": -2.4, "largest_move_of_a_film_atom_Å": 0.23, "strain_energy_of_the_film_without_its_guests_on_the_structures_mesh_eV": 0.42, "wavenumbers_cm-1": "320 600 608", "it_and_its_neighbours_Å": "N 0.00 0.00 -0.24; Al -1.26 -1.36 -0.05; Al 1.81 -0.41 -0.05; Al -0.55 1.77 -0.05; Al 0.00 0.00 -2.26"}}, "shallow": {"formation_energy_eV": {"from": "NH3 less 3/2 H2, in the gas", "rev-vdW-DF2": -0.36, "RPBE": 0.3, "BEEF-vdW": -0.04, "r²SCAN+rVV10": -0.11, "range": "0.66 eV, 326% of their mean size", "signs": "differ"}, "energy_over_that_on_the_face_eV": {"rev-vdW-DF2": 0.11, "RPBE": 0.2, "BEEF-vdW": 0.18, "r²SCAN+rVV10": 0.16, "range": "0.09 eV, 55% of their mean size", "signs": "agree"}, "in_rev-vdW-DF2": {"depth_Å": 1.77, "height_over_the_clean_face's_outermost_atoms_Å": -1.67, "nearest_neighbours_Å": {"Al": [1.89, 1.89, 1.89, 1.91]}, "bader_charge_e": -2.38, "largest_move_of_a_film_atom_Å": 0.25, "strain_energy_of_the_film_without_its_guests_on_the_structures_mesh_eV": 0.24, "wavenumbers_cm-1": "523 532 548", "it_and_its_neighbours_Å": "N 0.00 0.00 -1.67; Al 1.13 1.31 -2.41; Al 0.57 -1.64 -2.40; Al -1.71 0.32 -2.40; Al 0.00 0.00 0.24"}}, "deep": {"formation_energy_eV": {"from": "NH3 less 3/2 H2, in the gas", "rev-vdW-DF2": -0.25, "RPBE": 0.41, "BEEF-vdW": 0.09, "r²SCAN+rVV10": 0.03, "range": "0.66 eV, 338% of their mean size", "signs": "differ"}, "energy_over_that_on_the_face_eV": {"rev-vdW-DF2": 0.22, "RPBE": 0.3, "BEEF-vdW": 0.3, "r²SCAN+rVV10": 0.29, "range": "0.08 eV, 29% of their mean size", "signs": "agree"}, "in_rev-vdW-DF2": {"depth_Å": 2.76, "height_over_the_clean_face's_outermost_atoms_Å": -2.94, "nearest_neighbours_Å": {"Al": [1.88, 1.88, 1.88, 1.88]}, "bader_charge_e": -2.4, "largest_move_of_a_film_atom_Å": 0.18, "strain_energy_of_the_film_without_its_guests_on_the_structures_mesh_eV": 0.3, "wavenumbers_cm-1": "549 551 572", "it_and_its_neighbours_Å": "N 0.00 0.00 -2.94; Al -0.56 1.66 -2.27; Al -1.15 -1.32 -2.27; Al 1.72 -0.35 -2.27; Al 0.00 0.00 -4.82"}}}, "barriers": {"rates": "By transition-state theory for one atom, at kT/h over the highest in free energy of the top and the two states, with no tunnelling or count of equivalent paths. Only that atom vibrates, harmonically and as in rev-vdW-DF2, with modes under 50 cm⁻¹ raised to that. At a top it has the two modes across its own motion.", "°C": [200, 300, 400], "from the face to the shallow state": {"route": "PET-MAD had only a detour, so DFT searched from the straight line between the buried state and a near site on the face.", "inward": {"barrier_eV": {"rev-vdW-DF2": 1.11, "RPBE": 1.21, "BEEF-vdW": 1.21, "r²SCAN+rVV10": 1.3, "range": "0.19 eV, 16% of their mean size"}, "rev-vdW-DF2_zero_point_change_to_the_top_eV": -0.04, "rev-vdW-DF2_prefactor_at_300_°C_per_s": "8.9e+12", "log10_rate_constant_per_s": {"rev-vdW-DF2": [1.5, 3.5, 4.9], "RPBE": [0.5, 2.7, 4.2], "BEEF-vdW": [0.4, 2.6, 4.2], "r²SCAN+rVV10": [-0.5, 1.9, 3.5], "range": [2.0, 1.6, 1.4]}}, "outward": {"barrier_eV": {"rev-vdW-DF2": 1.0, "RPBE": 1.01, "BEEF-vdW": 1.03, "r²SCAN+rVV10": 1.14, "range": "0.14 eV, 13% of their mean size"}, "rev-vdW-DF2_zero_point_change_to_the_top_eV": -0.04, "rev-vdW-DF2_prefactor_at_300_°C_per_s": "1.1e+13", "log10_rate_constant_per_s": {"rev-vdW-DF2": [2.8, 4.6, 5.9], "RPBE": [2.7, 4.5, 5.8], "BEEF-vdW": [2.4, 4.3, 5.6], "r²SCAN+rVV10": [1.3, 3.4, 4.8], "range": [1.5, 1.2, 1.1]}}, "top_in_rev-vdW-DF2": {"depth_Å": 0.82, "height_over_the_clean_face's_outermost_atoms_Å": -0.91, "nearest_neighbours_Å": {"Al": [1.9, 1.94, 1.97, 2.13]}, "bader_charge_e": -2.5, "largest_move_of_a_film_atom_Å": 0.65, "strain_energy_of_the_film_without_its_guests_on_the_structures_mesh_eV": 0.55, "wavenumbers_cm-1": "364 563", "it_and_its_neighbours_Å": "N 0.00 0.00 -0.91; Al -0.89 -0.32 -2.56; Al 1.11 -0.58 0.57; Al -1.10 1.39 -0.07; Al 1.68 0.68 -2.05"}, "minima_on_its_two_sides_in_rev-vdW-DF2": {"outer": {"is": "on the face", "depth_Å": -0.26, "eV_against_the_top_on_the_structures_mesh": -1.0}, "inner": {"is": "shallow", "depth_Å": 1.77, "eV_against_the_top_on_the_structures_mesh": -0.98}}}, "from the shallow state to the deep state": "Unknown, which doesn't show that it's high. On DFT's path whole planes of the film slid sideways."}, "doubts": ["Some of these results are doubtful; see the notes after them."], "notes_on_the_results": {"doubts": ["The top before the shallow state isn't on PET-MAD's lowest route, which gave none in DFT, so it may be too high. On DFT's path whole planes of the film slid sideways."]}, "run_times": ["rev-vdW-DF2 single points on a crystal at several volumes in VASP (1 atoms): 364 s on 16 vCPUs (AMD EPYC).", "RPBE single points on a crystal at several volumes in VASP (1 atoms): 19 s on 16 vCPUs (AMD EPYC).", "BEEF-vdW single points on a crystal at several volumes in VASP (1 atoms): 347 s on 16 vCPUs (AMD EPYC).", "r²SCAN+rVV10 single points on a crystal at several volumes in VASP (1 atoms): 100 s on 16 vCPUs (AMD EPYC).", "a search with the learned potential PET-MAD, 4 runs (42 to 43 atoms): 26 to 983 s each on 16 vCPUs (AMD EPYC, Intel Xeon).", "rev-vdW-DF2 relaxation of a slab in VASP, with the learned potential PET-MAD choosing the steps, 14 runs (42 to 43 atoms): 157 to 540 s each on 16 vCPUs (AMD EPYC, Intel Xeon).", "rev-vdW-DF2 single point on a slab in VASP, with Bader's charges by critic2, 6 runs (42 to 43 atoms): 283 to 492 s each on 16 vCPUs (AMD EPYC).", "RPBE, BEEF-vdW and r²SCAN+rVV10 single points on a slab in VASP, 5 runs (42 to 43 atoms): 817 to 1,719 s each on 16 vCPUs (AMD EPYC, Intel Xeon).", "rev-vdW-DF2 test for spin in VASP (42 atoms): 405 s on 16 vCPUs (AMD EPYC).", "rev-vdW-DF2 test for spin, force constants of a guest, and single point without it in VASP, 4 runs (43 atoms): 597 to 811 s each on 16 vCPUs (AMD EPYC, Intel Xeon).", "rev-vdW-DF2 search for a saddle in VASP, with the learned potential PET-MAD choosing the steps (43 atoms): 389 s on 16 vCPUs (AMD EPYC).", "rev-vdW-DF2 relaxations from a saddle's two sides in VASP, with the learned potential PET-MAD choosing the steps (43 atoms): 570 s on 16 vCPUs (AMD EPYC).", "rev-vdW-DF2 band between two minima in VASP, with the learned potential PET-MAD choosing the steps, 3 runs (43 atoms): 1,495 to 2,897 s each on 32 vCPUs (AMD EPYC).", "rev-vdW-DF2 relaxation of a molecule, and its single points in four functionals, in VASP, 2 runs (2 to 4 atoms): 132 to 197 s each on 16 vCPUs (AMD EPYC, Intel Xeon)."]}